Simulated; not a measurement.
{"formula": "Li3Y3SnS8", "space_group": "R-3m", "property": "orbital make-up of the electronic states", "method": {"name": "r²SCAN, with Löwdin's projections of the states", "program": "our DFT code", "known_error": "In our tests on 61 crystals, our DFT code and VASP agreed within 0.05 eV on a centre and 1 point on a share nine times in ten, but another choice of orbitals often changes a share by 10 to 60% of itself, and typically moves a centre by 0.1 eV, or by 0.3 for an early metal's d and 0.7 for a metal's p."}, "notes": ["Our DFT code projects the states on free atoms' orbitals, made orthogonal by Löwdin's method, and our own script averages over energy, so counts and shares are approximate.", "A shell's centre is the mean energy of the middle 80% of its filled states, over all its element's atoms, and its marks are the means around their 10% and 90% points. Its count includes its share of the bonds, so a formally empty shell has one too.", "Energies are from the valence-band top, and states are counted down to −17 eV. A shell may have gaps between its marks, so its centre is a mean and needn't be a level. Weight in a distant band can pull a mark far out, and the centre too.", "The shares of the highest filled and the lowest empty state are means over any states that are degenerate with them. Those within 0.3 eV can differ, since a flatter band nearby can outweigh that state.", "The rest of the states lies in shells that aren't named, such as most elements' outer s, or in no orbital, as between the atoms. Most metals' empty p shells aren't projected on, so their neighbours' counts and shares take in part of that weight.", "The d shell of Y is wide enough to take in part of the neighbours' states, so its weight in the filled states can be too high.", "These states are calculated without spin–orbit coupling, which would split Sn 5p.", "The remaining notes are on the crystal's structure and ground state.", "The gap in r²SCAN is typically 20 to 30% too narrow, by our tests."], "values": {"filled_shells": {"Y 4d": {"electrons_per_atom": 1.7, "centre_eV": null, "lower_mark_eV": null, "upper_mark_eV": -1.0}, "Sn 5s": {"electrons_per_atom": 1.1, "centre_eV": -7.36, "lower_mark_eV": -12.6, "upper_mark_eV": -6.0}, "Sn 5p": {"electrons_per_atom": 2.0, "centre_eV": null, "lower_mark_eV": null, "upper_mark_eV": -2.1}, "S 3p": {"electrons_per_atom": 4.9, "centre_eV": -1.68, "lower_mark_eV": -3.3, "upper_mark_eV": -0.5}}, "shares_within_0.3_eV_of_the_valence_band_top_percent": {"S 3p": 96, "Y 4d": 2, "the rest": 2}, "shares_within_0.3_eV_of_the_conduction_band_bottom_percent": {"Y 4d": 36, "Sn 5s": 34, "S 3p": 24, "Sn 5p": 1, "the rest": 6}, "shares_of_the_highest_filled_state_percent": {"S 3p": 98, "the rest": 2}, "shares_of_the_lowest_empty_state_percent": {"Y 4d": 36, "Sn 5s": 36, "S 3p": 21, "the rest": 7}}, "structure": {"cell": {"a": 7.764, "c": 18.5}, "sites": [["Li", "9d", 0.5, 0, 0.5], ["Y", "9e", 0.5, 0, 0], ["Sn", "3a", 0, 0, 0], ["S", "6c", 0, 0, 0.251], ["S", "18h", 0.1568, 0.8432, 0.0809]], "relaxed_in": "r²SCAN", "starting_structure": "a calculated one from the Alexandria database"}, "ground_state": {"method": "r²SCAN", "program": "our DFT code", "energy_above_hull_meV_per_atom": 14, "magnetic_order": "none"}, "notes_on_the_results": {"notes": ["Part of Y 4d lies far down, among the s bands, which pull its lower mark down to −11.5 eV, and can pull its centre too, which comes out at −3.18 eV, so neither is given as a value.", "Part of Sn 5p lies far down, among the s bands, which pull its lower mark down to −11.7 eV, and can pull its centre too, which comes out at −5.50 eV, so neither is given as a value."]}, "run_times": {"this_property": ["Our DFT code, r²SCAN single point with density of states (15 atoms, 4×4×4 k-mesh, 9×9×9 k-mesh for the density of states): 23 s on 16 vCPUs (Intel Xeon)."]}}